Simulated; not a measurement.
{"film": "amorphous In–Ga–Zn oxide (In:Ga:Zn = 3:1:2)", "defect": "one added H", "method": "Plane-wave PAW DFT in VASP 6.6.1, with the potentials In_d, Ga_d_GW, Zn, O and H, at 450 eV, in a periodic amorphous cell of about 72 metal atoms, made self-consistent at the one k-point (¼, ¼, ¼). Each run begins with a rough one in PBEsol, which in a charged cell gives a BRMIX warning, as it starts from neutral atoms. Every run is a single point at a structure that r²SCAN relaxed in our DFT code, in a cell that a learned potential had quenched. A defect's structure is a minimum from a search about one site. It needn't be the lowest there, nor its charge the stable one. The cell has one defect for about 100 O, and a uniform background cancels any charge. Its O are matched to the perfect film's by the least movement, which also names any vacant site, and a distance from the defect is from the nearest of that site and its H. r²SCAN and LAK are meta-GGAs, and HSE06 is a screened hybrid. A shift is a core electron's binding energy, as XPS sees it, less its element's mean in the perfect cell. An initial-state shift has no hole, and is that of the depth of r²SCAN's 1s level, for the metals too. A shift with the hole comes from the cost in total energy of taking an electron from one atom's O 1s, In 3d, Ga 2p or Zn 2p shell and out of the cell, while the valence electrons relax, without spin, and the atoms and the other core electrons are held. That cost less the 1s level's depth is set against its mean over eight O, or two atoms of that metal, drawn at random from the perfect cell, and the difference is added to the initial-state shift. A defect's cell is aligned with the perfect one on the levels of the half of the atoms that lie furthest from the defect. The atoms described are any hydroxyl's O, the nearest metal to any H on metal and, where electrons are trapped, the nearby metal or pair of metals whose spheres gain most s electrons in r²SCAN. Beside an H, those must also match the metals that hold the electrons in our DFT code. If that leaves no O or no metal, the most changed one is added, which is that within 4 Å whose 1s level the defect moves most, up or down. In, Ga and Zn count as bonded to O within 2.65, 2.35 and 2.5 Å, and to H within 2.45, 2.2 and 2.25, and H to O within 1.3.", "film's_making": "The film is modelled by 7 cubic, periodic and stoichiometric cells of 168 atoms, with no surface and no hydrogen of their own. A learned potential cooled each from a melt, at 10 K/ps from 1,900 to 700 K, at no pressure. 1 more of this film's cells was dropped for beginning to crystallise. r²SCAN relaxed the cells to zero pressure, though a cube keeps a shear stress of about 1 GPa, and aged them: it put a vacancy (neutral, and +2) or a proton at each O, or a hydride beside each metal atom, relaxed, undid that and relaxed again, and kept any form that was over 0.04 eV lower with no O–O or metal–metal bond. A wider search can still find lower ones. A sputtered or ALD film isn't made so, and its structure may differ.", "known_errors": "An initial-state shift can have the wrong sign beside a defect: in our first 450 or so defects, r²SCAN's hole added 0.4 to 1.0 eV at a hydroxyl, and took 0.3 to 1.0 eV from a metal with trapped electrons, 0.2 ± 0.1 from a hydride's metal and 0.1 ± 0.2 from an O beside a vacancy. Beside a charged defect that was alone, with no free carriers, the shifts would be roughly 0.2 eV higher for each positive charge and lower for each negative one, which can be 100% of them, and that isn't added. The few drawn atoms leave the zero of the shifts with a hole unsure by about 0.04 eV, or 8% of a shift of 0.5 eV. In five defects' cells, a cutoff of 600 eV or four k-points moved r²SCAN's shifts by at most 0.01 eV, or 2% of their mean size. Between gases, such shifts were within about 5% of those of PySCF with all electrons, though each metal had only two or three gases. No larger cell was tried, and no second code has repeated a film.", "lab_check": "Against hydroxyls' measured O 1s shifts in eight crystalline hydroxides and oxyhydroxides, r²SCAN's were 14% (0.16 eV) off on average, mostly too small, which passes our bar of 25%. LAK's and HSE06's were 12% off. In amorphous InGaZnO₄, ZnGa₂O₄ and ZnAl₂O₄, seven separations of O 1s from a metal's line, less the same in that metal's own oxide, were 92% (0.23 eV) off in r²SCAN, which misses that bar, though the sources themselves scatter by 0.1 to 0.3 eV. The shifts of metal–metal bonds in GaSe and InSe had the right sign and were 33% too small, but are too few for a test. No shift at a vacancy or a hydride was checked.", "series": "XPS shifts: added H atoms in amorphous In–Ga–Zn oxide (In:Ga:Zn = 3:1:2)", "cell": {"name": "cell 1, site 101", "atoms_with_no_defect": "In36 Ga12 Zn24 O96", "side_Å": 12.97, "film's_density_g/cm³": 6.19}, "charge": "+1", "hydrogen_is": "a hydroxyl", "atoms_within_4_Å_of_the_defect_or_described_below,_by_their_numbers_in_this_cell,_xyz_in_Å": "H 168: 0.00 0.00 0.00; O 101: -0.66 0.71 -0.09; O 106: 0.80 -1.69 0.88; In 19: -2.16 0.20 -1.51; In 11: -1.07 1.58 1.84; Ga 36: 0.93 2.67 -0.57; O 123: 1.64 1.53 -1.81; O 138: -2.02 -1.84 -1.07; In 7: -1.03 -2.73 0.55; O 94: 0.80 2.58 1.27; Ga 45: 1.24 -1.07 2.61; O 97: -0.07 0.17 3.12; O 148: -0.87 -0.21 -3.21; Ga 39: 2.31 -2.72 0.40; O 166: -2.37 -2.05 2.07; O 85: 3.49 -1.40 -0.17; In 20: 3.25 -0.12 -1.92; O 147: 2.90 -0.42 2.41; In 12: 0.77 1.04 -3.64; O 102: -3.94 -0.13 -0.19; O 113: -2.59 2.09 -2.15", "atoms": [{"line": "O 1s of atom 101", "is": "a hydroxyl's O", "neighbours_(and_how_many_O_each_metal_has)": "In at 2.13 Å (5 O), In at 2.16 Å (6 O); H at 0.973 Å", "from_the_defect_Å": 0.97, "in_the_perfect_film": "Ga at 1.95 Å (5 O), In at 2.06 Å (5 O), In at 2.10 Å (6 O)", "moved_from_there_Å": 0.48, "initial-state_shift_in_r²SCAN_eV": 0.98, "of_which_the_change_from_the_perfect_film_eV": 1.41, "shift_with_the_hole_eV": {"r²SCAN": 1.82, "LAK": 1.99, "HSE06": 1.85}}, {"line": "Ga 2p of atom 36", "is": "the most changed metal within 4 Å", "neighbours": "O at 1.83, 1.84, 1.88 and 1.96 Å; nearest metal Zn at 2.91 Å", "from_the_defect_Å": 2.88, "in_the_perfect_film": "O at 1.87, 1.90, 1.93, 1.95 and 2.11 Å; nearest metal Zn at 3.03 Å", "moved_from_there_Å": 0.25, "initial-state_shift_in_r²SCAN_eV": 0.12, "of_which_the_change_from_the_perfect_film_eV": 0.32, "shift_with_the_hole_eV": {"r²SCAN": 0.11, "LAK": 0.11, "HSE06": 0.12}}], "other_atoms_within_4_Å": {"columns": "the atom (and its neighbours), its distance from the defect in Å, its initial-state shift in r²SCAN, and the change in that from the perfect film, in eV", "rows": ["O 106 (InGa2) 2.07 0.85 0.30", "In 19 (5 O) 2.65 0.07 0.31", "In 11 (6 O) 2.65 -0.39 0.12", "O 123 (In2Ga, was In3Ga) 2.89 -0.01 0.14", "O 138 (In3) 2.94 -0.04 0.04", "In 7 (5 O) 2.97 0.26 0.15", "O 94 (In2GaZn) 2.98 -0.23 0.21", "Ga 45 (4 O) 3.08 0.47 0.11", "O 97 (In2GaZn) 3.12 0.65 0.03", "O 148 (In3) 3.33 0.30 0.06", "Ga 39 (4 O) 3.59 0.40 0.09", "O 166 (In2Zn2) 3.76 0.66 0.08", "O 85 (InGa2Zn) 3.76 0.44 0.04", "In 20 (6 O, was 5 O) 3.77 0.26 -0.05", "O 147 (Ga2Zn) 3.80 0.42 0.01", "In 12 (5 O) 3.86 0.03 0.04", "O 102 (In2Zn2) 3.95 0.02 0.11", "O 113 (In3) 3.96 -0.26 0.18"]}, "initial-state_shifts_in_r²SCAN_of_the_cell's_95_O_other_than_a_hydroxyl's": {"mean_change_from_the_perfect_film_of_the_11_within_4_Å_eV": 0.11, "greatest_eV": {"here": 0.85, "at_the_same_sites_in_the_perfect_film": 0.81}, "number_over_+0.8_eV": {"here": 2, "at_the_same_sites_in_the_perfect_film": 1}}, "rough_addition_to_the_shifts_beside_the_defect_if_it_were_alone,_with_no_background_or_free_carriers,_as_a_point_charge_in_the_film's_calculated_static_permittivity_eV": 0.19, "mean_seconds_for_one_hole_on_16_vCPUs,_with_the_last_two_starting_from_r²SCAN's_orbitals": {"the start in PBEsol": 250, "r²SCAN": 410, "LAK": 538, "HSE06": 2733}, "run_times": ["r²SCAN ground state, with core levels and field gradients, in VASP, 2 runs (168 to 169 atoms): 529 to 576 s each on 16 vCPUs (AMD EPYC).", "single points with a core hole in r²SCAN, then LAK, then HSE06, in VASP, 2 runs (169 atoms): 3,875 to 3,991 s each on 16 vCPUs (AMD EPYC).", "LAK ground state, with core levels and field gradients, in VASP (169 atoms): 899 s on 16 vCPUs (AMD EPYC).", "HSE06 ground state, with core levels and field gradients, in VASP (169 atoms): 3,835 s on 16 vCPUs (AMD EPYC)."]}